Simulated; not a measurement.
{"formula": "Rb3Pm3ThSe8", "space_group": "R-3m", "property": "relaxed structure and formation energy", "method": {"name": "r²SCAN+rVV10", "program": "our DFT code"}, "notes": ["A learned potential took the relaxation's first steps, and DFT finished it. No distortion of lower symmetry was looked for, except any that an order of spins or orbitals brings, so the crystal may be unstable against one.", "The values with spin–orbit coupling rest on a further run, with no atom moved. All the others leave it out. In our tests on ThN and ThTe, the coupling raised the formation energy by 0.01 eV per atom in our DFT code, but by 0.06 and 0.03 in VASP.", "The hull is built from a list of measured and predicted phases of these elements, in the same method. Most of those were relaxed by a learned potential and then loosely by DFT, which in a few left the potential's cell as it was.", "The density takes Pm's mass number as 145.", "A label such as Se1 counts that element's sites, in the structure's order.", "The formation energy is relative to bcc Rb, double hcp Pm, fcc Th and trigonal Se.", "Our list of phases has no other structure of this formula, so none was compared.", "Pm is calculated as trivalent, with its 4f electrons held in the core, so their moment and levels are left out. Its PAW file is pslibrary's, regenerated with an added f projector that was set by agreement with VASP.", "Holding 4f in the core leaves false steps in formation energy from one lanthanide to the next. The energy above the hull mostly cancels these steps. A frozen 4f shell overstates the lanthanides' contraction. In our r²SCAN tests against measured cells, insulators' volumes were typically 2% too large with Pr or Nd and 1 to 2% too small with Dy to Tm, against 0.5% too large with Y, La or Lu.", "In our tests on compounds of Th, Pa and U, spin–orbit coupling's change in the formation energy was up to 0.08 eV per atom more positive in VASP than in our DFT code.", "The gap in r²SCAN+rVV10 is usually too narrow, but the 4f levels that are left out, above all Pr's and Tb's, can really lie inside a wide gap, and make the real one narrower still.", "With spin–orbit coupling a gap in r²SCAN+rVV10 is usually too narrow, so it needn't be nearer the real one than the gap without.", "Its values with spin–orbit coupling are our DFT code's without it, plus the changes that VASP finds in r²SCAN, since our DFT code can't add it with our PAW files that hold 4f electrons in the core."], "structure": {"cell": {"a": 8.568, "c": 24.002}, "sites": [["Rb", "9d", 0.5, 0, 0.5], ["Pm", "9e", 0.5, 0, 0], ["Th", "3a", 0, 0, 0], ["Se", "6c", 0, 0, 0.2664], ["Se", "18h", 0.1651, 0.8349, 0.0662]], "relaxed_in": "r²SCAN+rVV10", "before_relaxation": {"source": "a calculated one from the Alexandria database", "space_group": "R-3m", "cell": {"a": 8.64, "c": 24.459}, "sites": [["Rb", "9d", 0.5, 0, 0.5], ["Pm", "9e", 0.5, 0, 0], ["Th", "3a", 0, 0, 0], ["Se", "6c", 0, 0, 0.2673], ["Se", "18h", 0.1648, 0.8352, 0.065]]}}, "values": {"formation_energy_eV_per_atom": -2.014, "energy_above_hull_meV_per_atom": 18, "band_gap_eV": 2.3, "gap_is_direct": true, "least_direct_gap_eV": 2.3, "density_g_per_cm3": 5.08, "volume_Å3_per_atom": 33.91, "magnetic_order_without_4f_moments": "none", "formation_energy_with_spin_orbit_eV_per_atom": -2.003, "band_gap_with_spin_orbit_eV": 2.16, "least_direct_gap_with_spin_orbit_eV": 2.16, "dimensions_of_bonding": 3, "is_polar": false, "nearest_neighbours_Å": {"Th–Se": 2.92, "Pm–Se": 2.95, "Rb–Se": 3.44}, "neighbours": {"Rb": "6 Se (2 at 3.44 and 4 at 3.45 Å) [RbSe₆ octahedron, angles 76 to 104°]", "Pm": "6 Se at 2.95 Å [PmSe₆ octahedron, angles 86 to 94°]", "Th": "6 Se at 2.92 Å [ThSe₆ octahedron, angles 87 to 93°]", "Se1": "3 Pm at 2.95 Å and 3 Rb at 3.44 Å", "Se2": "1 Th at 2.92 Å, 2 Pm at 2.95 Å and 2 Rb at 3.45 Å"}, "lowest_mixture_of_other_formulas": [{"formula": "RbPmSe2", "space_group": "R-3m", "share_of_atoms": 0.724, "formation_energy_eV_per_atom": -2.03, "structure_is_by_analogy": true}, {"formula": "Rb2Th7Se15", "space_group": "P2_1/c", "share_of_atoms": 0.229, "formation_energy_eV_per_atom": -1.998}, {"formula": "Pm2Se3", "space_group": "Pnma", "share_of_atoms": 0.048, "formation_energy_eV_per_atom": -2.23, "structure_is_from": "the Materials Project"}], "energy_above_that_mixture_meV_per_atom": 18}, "notes_on_the_results": {"notes": ["Through its 6 Se, Pm shares edges with 4 Pm and 2 Th. Through its 6 Se, Th shares edges with 6 Pm. That count leaves out Rb.", "Promethium and thorium have no stable isotopes, so this crystal is radioactive.", "No moments survive from a start with parallel spins.", "The band gap is direct, at Γ.", "In VASP's r²SCAN, the gap with spin–orbit coupling is 2.21 eV, against 2.36 eV without it. Its band edges weren't searched for again with spin–orbit coupling, so its gap with that may be too wide."], "on_the_method": {"known_error": "On compounds with a large volume per atom in our tests, it missed measured formation enthalpies by 0.06 eV per atom and volumes by 1.7% on average. Its competing phases and elements may have used any of our builds. Put on one zero, their energies agreed within 0.13 meV per atom in nine of ten, but about one magnetic run in fifty ended in another state."}}, "run_times": {"relaxation_and_ground_state": ["The learned potential PET-OMat, first guess at the structure, which DFT may not use (15 atoms): 10 s on 4 vCPUs (AMD EPYC).", "Our DFT code, r²SCAN+rVV10 single point (15 atoms, 25 k-points, spin-polarised): 25 s on 4 vCPUs (Intel Xeon).", "Our DFT code, r²SCAN+rVV10 single point (15 atoms, 108 k-points): 12 s on 16 vCPUs (Intel Xeon).", "Our DFT code, r²SCAN+rVV10 relaxation (15 atoms, 25 k-points, 4 steps): 6 s on 16 vCPUs (AMD EPYC).", "Our DFT code, r²SCAN+rVV10 single point with band energies (15 atoms, 25 k-points, bands at 28 k-points): 10 s on 16 vCPUs (Intel Xeon).", "Our DFT code, r²SCAN+rVV10 single point with band energies (15 atoms, 25 k-points, bands at 3 k-points): 21 s on 4 vCPUs (Intel Xeon)."]}}